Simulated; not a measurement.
{"material": "amorphous Ca₀.₈Si₀.₂O₁.₂ on monolayer WSe₂", "family": "amorphous insulators on monolayer channels", "design": {"channel": "WSe2", "host": "Ca", "guest": "Si", "share": 0.2, "nitrogen": 0}, "what": "one periodic stack of amorphous Ca₀.₈Si₀.₂O₁.₂ and monolayer WSe₂, with two interfaces", "formula": "Ca48W12H8O76Se24Si12", "method": "A stack is periodic, with one perfect trigonal prismatic sheet of 12 formula units between the two faces of a film of the insulator. The film was melted and quenched alone by the learned potential PET-MAD, with every mass set to 25 u, and four hydrogens on each face, which extra anions balance (two H₂O in an oxide). Restraints kept it within 21 Å, the anions apart, and each hydrogen on an anion near its face. That potential, with D3's dispersion, laid the sheet on the film and set the stack's height. Then r²SCAN+rVV10 relaxed its atoms for up to about eight steps at Γ, and r²SCAN at one other k-point lined up the sheet and the film's middle by the potentials at their atoms. The insulator's edges are medians over 6 cells of the glass alone, which PET-MAD quenched and r²SCAN relaxed. They are from PBE0 with 1/ε∞ of exact exchange, in one snapshot of PET-MAD's zero-point and 300 K vibrations. The sheet is cut from the 2H crystal, as r²SCAN+rVV10 relaxes that. Its edges are the free sheet's in HSE06, each moved as spin–orbit coupling moves r²SCAN's. The code is our DFT code, but for the crystal, the spin–orbit shifts and the glass's ε∞, which are VASP's.", "check_against_measurements": {"summary": "This method failed its check, against 20 barriers for holes by photoemission on MoS₂ and WS₂ of one or more layers. A change of insulator was 1.31 eV off (root mean square), where 0.5 was allowed and predicting no change gives 1.28. The values were 1.0 eV off, and the worst, one each of TiO₂ and ZnO, 2.5 eV. Three changes of channel on silica were 0.95 eV off, against 0.57. Six conduction edges by internal photoemission were from 0.4 eV too low to 1.4 eV too high. These figures are from before hydrogen was tethered to the anions in the melt. The channel's gap, which the barrier for electrons subtracts, is unchecked, as are the density, the permittivity and the bonds.", "properties": {}}, "caveats": ["The barriers rest on the dipoles of the film's faces, which the potential and the assumed amount of hydrogen set, and the standard errors leave that out. The potential feels no long-range field, and nothing keeps a film unpolarised. So a stack's barriers are for the film's middle, between faces whose own can differ by 2 eV. An insulator that is grown on a sheet may meet it quite differently, and its screening of the sheet's gap isn't included.", "A stack has a gap if r²SCAN gives it over 0.3 eV at its one k-point. The others are averaged in, and the mean is unsound if they are the majority.", "By our own rule, a cell is partly crystallised if its cations' strongest Bragg peak is over half a perfect crystal's. Glassy ones have 0.15 to 0.4 of it, and some lie between.", "The hybrid's gaps of these glasses can miss those of real films by about 2 eV either way. Silica's is 9.9 eV against a measured 8.9 (Afanas'ev and Stesmans, 2000).", "The quick quench leaves defects in some films, such as molecules of water, or silicon with under four anions."], "this_stack": {"electron_barrier_ev": 3.331, "hole_barrier_ev": 0.824, "r2scan_gap_at_one_k_point_ev": 0.736}, "mean_of_all_stacks": {"electron_barrier_ev": 2.798, "hole_barrier_ev": 1.356, "percent_with_a_gap": 100.0}, "partly_crystallised": false, "strongest_bragg_peak_of_the_cations": 0.22, "closest_pair_across_without_hydrogen": {"atoms": "Se–O", "angstrom": 3.03}, "hydrogens_on_no_anion": 0, "oxygens_with_two_or_more_hydrogens": 0, "silicons_with_under_four_anions": 0, "quench_ps": 15.3, "structure_from_learned_potential": {"lattice_angstrom": [[11.424, 0.0, 0.0], [-5.712, 9.894, 0.0], [0.0, 0.0, 26.197]], "sites_fractional": [["W", 0.1768, 0.664, 0.0611], ["Se", 0.8442, 0.3312, 0.997], ["Se", 0.8442, 0.3312, 0.1228], ["W", 0.3437, 0.9985, 0.0616], ["Se", 0.0112, 0.6659, 0.9975], ["Se", 0.009, 0.6628, 0.1243], ["W", 0.1782, 0.1644, 0.0622], ["Se", 0.8445, 0.8325, 0.998], ["Se", 0.8419, 0.8297, 0.1253], ["W", 0.3427, 0.4973, 0.0609], ["Se", 0.0097, 0.1637, 0.9997], ["Se", 0.0098, 0.1652, 0.1246], ["W", 0.5107, 0.8332, 0.0614], ["Se", 0.1778, 0.4987, 0.9971], ["Se", 0.1767, 0.4975, 0.1243], ["W", 0.5093, 0.3309, 0.0604], ["Se", 0.1772, 0.9973, 0.999], ["Se", 0.1768, 0.9974, 0.1255], ["W", 0.6768, 0.6656, 0.0607], ["Se", 0.3416, 0.3298, 0.9976], ["Se", 0.3452, 0.3322, 0.1248], ["W", 0.8414, 0.9965, 0.0621], ["Se", 0.5096, 0.666, 0.9979], ["Se", 0.5093, 0.6648, 0.1239], ["W", 0.6769, 0.1639, 0.0604], ["Se", 0.3434, 0.8317, 0.9982], ["Se", 0.3435, 0.832, 0.1246], ["W", 0.8436, 0.4979, 0.0601], ["Se", 0.5093, 0.1637, 0.9972], ["Se", 0.5121, 0.1665, 0.1238], ["W", 0.0099, 0.8313, 0.0618], ["Se", 0.6758, 0.4984, 0.9969], ["Se", 0.6767, 0.4976, 0.1228], ["W", 0.0117, 0.3331, 0.0607], ["Se", 0.6772, 0.9972, 0.9975], ["Se", 0.6761, 0.999, 0.1251], ["O", 0.6202, 0.9595, 0.6174], ["Ca", 0.5179, 0.7114, 0.4996], ["O", 0.8714, 0.3622, 0.6615], ["O", 0.8186, 0.9638, 0.6831], ["O", 0.4244, 0.9591, 0.7916], ["Si", 0.1601, 0.1685, 0.8512], ["O", 0.7416, 0.079, 0.3383], ["O", 0.532, 0.5862, 0.7165], ["Ca", 0.2921, 0.7457, 0.8231], ["O", 0.0103, 0.381, 0.2814], ["Ca", 0.5869, 0.72, 0.8458], ["O", 0.6031, 0.5814, 0.2388], ["Si", 0.3922, 0.5801, 0.7397], ["Si", 0.3801, 0.9773, 0.7353], ["O", 0.38, 0.7957, 0.5767], ["Ca", 0.9975, 0.5491, 0.2443], ["Ca", 0.1664, 0.9823, 0.2907], ["Ca", 0.875, 0.5256, 0.8436], ["O", 0.7061, 0.1035, 0.7462], ["O", 0.5741, 0.955, 0.5189], ["O", 0.6454, 0.3666, 0.4418], ["O", 0.4557, 0.5263, 0.8887], ["O", 0.8705, 0.0545, 0.4185], ["O", 0.4673, 0.7971, 0.298], ["Ca", 0.8866, 0.4641, 0.4474], ["O", 0.08, 0.6386, 0.5885], ["O", 0.0724, 0.0601, 0.8971], ["O", 0.45, 0.71, 0.7761], ["O", 0.8966, 0.7668, 0.6147], ["O", 0.0947, 0.3079, 0.6071], ["Ca", 0.9753, 0.7032, 0.3636], ["Ca", 0.9923, 0.9323, 0.6704], ["Ca", 0.6401, 0.2654, 0.5268], ["Si", 0.546, 0.5104, 0.6625], ["O", 0.4794, 0.3438, 0.5277], ["Ca", 0.2753, 0.1532, 0.7593], ["O", 0.7546, 0.3997, 0.2306], ["O", 0.8101, 0.4524, 0.7677], ["Ca", 0.35, 0.1534, 0.6395], ["O", 0.0674, 0.4711, 0.4927], ["Ca", 0.1079, 0.4345, 0.3624], ["O", 0.3101, 0.4357, 0.7736], ["O", 0.053, 0.7548, 0.2792], ["Ca", 0.8158, 0.8137, 0.4307], ["O", 0.3965, 0.8895, 0.6918], ["O", 0.7323, 0.6216, 0.8371], ["O", 0.7436, 0.8095, 0.5138], ["Ca", 0.9632, 0.7392, 0.5371], ["Ca", 0.2115, 0.7026, 0.5194], ["Ca", 0.6773, 0.54, 0.5005], ["Ca", 0.2513, 0.7462, 0.3173], ["Si", 0.072, 0.7805, 0.7535], ["O", 0.8865, 0.2966, 0.3953], ["Ca", 0.0834, 0.2395, 0.2543], ["Ca", 0.3118, 0.0865, 0.5173], ["O", 0.1651, 0.2553, 0.3368], ["Ca", 0.9945, 0.4646, 0.7325], ["O", 0.0795, 0.0744, 0.8028], ["Si", 0.5058, 0.9496, 0.5779], ["O", 0.3073, 0.5066, 0.5142], ["O", 0.3825, 0.0864, 0.2431], ["O", 0.2138, 0.9262, 0.742], ["Ca", 0.4784, 0.1847, 0.3938], ["O", 0.2856, 0.15, 0.4397], ["Ca", 0.5267, 0.3259, 0.2645], ["Ca", 0.6627, 0.5159, 0.3787], ["O", 0.3188, 0.2187, 0.847], ["O", 0.8629, 0.6509, 0.4437], ["Ca", 0.3712, 0.4125, 0.5746], ["Ca", 0.4129, 0.6131, 0.2516], ["Ca", 0.5209, 0.7145, 0.367], ["O", 0.6669, 0.4817, 0.6768], ["O", 0.0651, 0.6794, 0.7084], ["O", 0.4378, 0.3616, 0.3534], ["Ca", 0.8005, 0.3253, 0.3135], ["Ca", 0.8683, 0.9668, 0.3284], ["O", 0.2274, 0.6405, 0.2324], ["O", 0.3367, 0.5226, 0.3327], ["O", 0.4787, 0.8352, 0.8765], ["Ca", 0.4007, 0.3792, 0.4479], ["O", 0.329, 0.3589, 0.2608], ["O", 0.0734, 0.7344, 0.8122], ["Ca", 0.2091, 0.9209, 0.4198], ["O", 0.6728, 0.094, 0.4373], ["O", 0.7343, 0.7447, 0.3452], ["Ca", 0.8277, 0.1483, 0.6317], ["Ca", 0.8161, 0.692, 0.2718], ["O", 0.7606, 0.9241, 0.821], ["Si", 0.3193, 0.3726, 0.3228], ["Ca", 0.8747, 0.5679, 0.6333], ["Ca", 0.7461, 0.6053, 0.7509], ["Si", 0.795, 0.1336, 0.395], ["O", 0.1748, 0.1287, 0.6869], ["Ca", 0.6838, 0.2786, 0.7148], ["O", 0.8125, 0.5299, 0.3219], ["O", 0.1405, 0.3024, 0.8517], ["Ca", 0.8896, 0.0742, 0.7584], ["O", 0.1954, 0.3756, 0.4306], ["O", 0.5845, 0.2252, 0.3214], ["Ca", 0.5339, 0.3927, 0.8684], ["O", 0.1605, 0.8626, 0.5028], ["O", 0.1393, 0.5183, 0.8119], ["O", 0.3208, 0.9583, 0.3454], ["Ca", 0.9175, 0.8635, 0.8344], ["Si", 0.5304, 0.9686, 0.4594], ["O", 0.2888, 0.5645, 0.6949], ["Ca", 0.8168, 0.0593, 0.5085], ["O", 0.0282, 0.9295, 0.3794], ["Ca", 0.7451, 0.8281, 0.6006], ["O", 0.5631, 0.6015, 0.6129], ["O", 0.8148, 0.4878, 0.5439], ["O", 0.4856, 0.8245, 0.4344], ["Ca", 0.63, 0.0331, 0.8258], ["O", 0.5649, 0.6019, 0.4388], ["O", 0.4031, 0.3699, 0.6576], ["O", 0.0829, 0.2457, 0.5115], ["O", 0.1129, 0.6286, 0.3837], ["O", 0.0532, 0.3017, 0.7549], ["O", 0.695, 0.3252, 0.8772], ["Si", 0.0816, 0.1861, 0.5705], ["O", 0.466, 0.0691, 0.5803], ["O", 0.7962, 0.2102, 0.552], ["Si", 0.1622, 0.4051, 0.4867], ["O", 0.4433, 0.1358, 0.718], ["O", 0.9952, 0.0178, 0.2624], ["O", 0.2131, 0.1684, 0.5753], ["Ca", 0.1042, 0.1438, 0.4116], ["Ca", 0.1869, 0.3258, 0.6829], ["O", 0.4293, 0.025, 0.4602], ["O", 0.9453, 0.8081, 0.7483], ["Ca", 0.2401, 0.7108, 0.6477], ["O", 0.9377, 0.0519, 0.5789], ["Si", 0.1577, 0.3913, 0.8001], ["Ca", 0.601, 0.9009, 0.7048], ["Ca", 0.5122, 0.016, 0.2985], ["Ca", 0.9634, 0.4129, 0.5722], ["H", 0.6026, 0.5574, 0.2036], ["H", 0.262, 0.7224, 0.2128], ["H", 0.7447, 0.3483, 0.2003], ["H", 0.3636, 0.0669, 0.2074], ["H", 0.4714, 0.8395, 0.9129], ["H", 0.3609, 0.4845, 0.8962], ["H", 0.7013, 0.2974, 0.9114], ["H", 0.0604, 0.0942, 0.9293]]}, "structure_after_r2scan": {"lattice_angstrom": [[11.424, 0.0, 0.0], [-5.712, 9.894, 0.0], [0.0, 0.0, 26.197]], "sites_fractional": [["W", 0.1959, 0.6883, 0.062], ["Se", 0.8624, 0.3557, 0.9975], ["Se", 0.8633, 0.3564, 0.1248], ["W", 0.3619, 0.0227, 0.0628], ["Se", 0.0297, 0.6904, 0.9981], ["Se", 0.028, 0.6876, 0.1254], ["W", 0.1962, 0.1886, 0.0626], ["Se", 0.8633, 0.8574, 0.998], ["Se", 0.8614, 0.8551, 0.1268], ["W", 0.3619, 0.5218, 0.0612], ["Se", 0.0281, 0.1889, 0.9999], ["Se", 0.0289, 0.1902, 0.1261], ["W", 0.5288, 0.8564, 0.0623], ["Se", 0.1962, 0.5232, 0.9972], ["Se", 0.1957, 0.5213, 0.1253], ["W", 0.528, 0.3559, 0.0609], ["Se", 0.1966, 0.022, 0.9992], ["Se", 0.1942, 0.0219, 0.1268], ["W", 0.6959, 0.691, 0.0613], ["Se", 0.3598, 0.3538, 0.9976], ["Se", 0.3634, 0.3565, 0.1257], ["W", 0.861, 0.0211, 0.0629], ["Se", 0.5286, 0.6905, 0.9979], ["Se", 0.5281, 0.6888, 0.1255], ["W", 0.696, 0.1893, 0.0616], ["Se", 0.362, 0.8567, 0.9988], ["Se", 0.3616, 0.8554, 0.1261], ["W", 0.8618, 0.5222, 0.0609], ["Se", 0.5276, 0.1875, 0.9981], ["Se", 0.5305, 0.1916, 0.1256], ["W", 0.0283, 0.8562, 0.0625], ["Se", 0.6949, 0.5237, 0.9971], ["Se", 0.6955, 0.5231, 0.1238], ["W", 0.0296, 0.3573, 0.0614], ["Se", 0.6957, 0.022, 0.9983], ["Se", 0.695, 0.0231, 0.1263], ["O", 0.6114, 0.9448, 0.6148], ["Ca", 0.5026, 0.7008, 0.5058], ["O", 0.8705, 0.3562, 0.6607], ["O", 0.8104, 0.952, 0.683], ["O", 0.43, 0.9557, 0.7868], ["Si", 0.1667, 0.1717, 0.8509], ["O", 0.7524, 0.0777, 0.3305], ["O", 0.5312, 0.5868, 0.7111], ["Ca", 0.2927, 0.7468, 0.819], ["O", 0.0178, 0.3899, 0.2834], ["Ca", 0.5884, 0.7217, 0.8424], ["O", 0.595, 0.5659, 0.2407], ["Si", 0.3921, 0.5782, 0.7364], ["Si", 0.3799, 0.9739, 0.7316], ["O", 0.3777, 0.783, 0.5692], ["Ca", 0.0247, 0.5572, 0.2413], ["Ca", 0.1543, 0.9656, 0.294], ["Ca", 0.8759, 0.5303, 0.8394], ["O", 0.7086, 0.1016, 0.7433], ["O", 0.5745, 0.9603, 0.516], ["O", 0.6251, 0.3507, 0.4466], ["O", 0.4675, 0.5325, 0.8915], ["O", 0.8535, 0.0359, 0.4165], ["O", 0.4686, 0.7918, 0.3042], ["Ca", 0.8584, 0.4416, 0.4497], ["O", 0.0748, 0.6292, 0.5836], ["O", 0.0881, 0.0742, 0.901], ["O", 0.4521, 0.7092, 0.7726], ["O", 0.8873, 0.7542, 0.613], ["O", 0.0905, 0.2983, 0.6066], ["Ca", 0.9717, 0.6921, 0.372], ["Ca", 0.9878, 0.9298, 0.6645], ["Ca", 0.624, 0.2481, 0.5295], ["Si", 0.5402, 0.5019, 0.6589], ["O", 0.4623, 0.3239, 0.5327], ["Ca", 0.2746, 0.149, 0.7574], ["O", 0.7843, 0.4476, 0.2348], ["O", 0.8091, 0.4531, 0.7645], ["Ca", 0.3469, 0.1473, 0.6375], ["O", 0.0493, 0.4499, 0.49], ["Ca", 0.0986, 0.431, 0.3685], ["O", 0.3141, 0.4365, 0.7723], ["O", 0.048, 0.7353, 0.285], ["Ca", 0.8003, 0.7983, 0.4337], ["O", 0.3912, 0.8842, 0.6875], ["O", 0.7314, 0.6237, 0.8316], ["O", 0.7309, 0.8098, 0.5143], ["Ca", 0.959, 0.7237, 0.5357], ["Ca", 0.2037, 0.6873, 0.5094], ["Ca", 0.661, 0.5266, 0.5082], ["Ca", 0.2521, 0.74, 0.3239], ["Si", 0.0724, 0.7797, 0.7504], ["O", 0.8717, 0.2803, 0.3962], ["Ca", 0.0748, 0.2323, 0.259], ["Ca", 0.2993, 0.0731, 0.5174], ["O", 0.154, 0.2479, 0.339], ["Ca", 0.9956, 0.4623, 0.7303], ["O", 0.0817, 0.075, 0.8038], ["Si", 0.4998, 0.9389, 0.5747], ["O", 0.2895, 0.491, 0.5155], ["O", 0.3718, 0.0796, 0.2426], ["O", 0.2156, 0.9247, 0.7412], ["Ca", 0.474, 0.1737, 0.3929], ["O", 0.2752, 0.1387, 0.4391], ["Ca", 0.5012, 0.311, 0.2681], ["Ca", 0.6493, 0.5062, 0.3859], ["O", 0.3245, 0.2198, 0.8451], ["O", 0.8503, 0.639, 0.4504], ["Ca", 0.3513, 0.3964, 0.5755], ["Ca", 0.4162, 0.609, 0.2578], ["Ca", 0.5085, 0.7004, 0.3743], ["O", 0.6609, 0.4735, 0.674], ["O", 0.0677, 0.6775, 0.7065], ["O", 0.4283, 0.3515, 0.3535], ["Ca", 0.8007, 0.3236, 0.3128], ["Ca", 0.855, 0.9417, 0.3256], ["O", 0.252, 0.6584, 0.2287], ["O", 0.3268, 0.516, 0.3376], ["O", 0.4789, 0.8352, 0.8735], ["Ca", 0.3906, 0.3631, 0.4511], ["O", 0.3177, 0.3574, 0.2634], ["O", 0.0703, 0.7342, 0.8099], ["Ca", 0.2065, 0.9144, 0.4197], ["O", 0.6418, 0.0619, 0.4228], ["O", 0.7194, 0.7228, 0.3486], ["Ca", 0.8173, 0.1372, 0.6315], ["Ca", 0.8039, 0.6441, 0.2785], ["O", 0.764, 0.9254, 0.8204], ["Si", 0.3076, 0.3662, 0.3259], ["Ca", 0.8686, 0.557, 0.6306], ["Ca", 0.7473, 0.608, 0.7451], ["Si", 0.7841, 0.1175, 0.3902], ["O", 0.1681, 0.1228, 0.6871], ["Ca", 0.6833, 0.2765, 0.7127], ["O", 0.8083, 0.5104, 0.3389], ["O", 0.1479, 0.3061, 0.8515], ["Ca", 0.8915, 0.071, 0.7558], ["O", 0.1859, 0.3588, 0.4314], ["O", 0.582, 0.2191, 0.3182], ["Ca", 0.5387, 0.4012, 0.8597], ["O", 0.1532, 0.8517, 0.501], ["O", 0.1441, 0.5201, 0.8107], ["O", 0.3225, 0.9539, 0.3458], ["Ca", 0.9204, 0.8613, 0.8297], ["Si", 0.5138, 0.9544, 0.4578], ["O", 0.2839, 0.5594, 0.6931], ["Ca", 0.8092, 0.0483, 0.5085], ["O", 0.0215, 0.9172, 0.3767], ["Ca", 0.7356, 0.8168, 0.6001], ["O", 0.555, 0.586, 0.6071], ["O", 0.8006, 0.4702, 0.546], ["O", 0.4495, 0.7995, 0.4405], ["Ca", 0.6322, 0.0304, 0.8221], ["O", 0.5529, 0.5908, 0.4447], ["O", 0.3958, 0.3625, 0.6577], ["O", 0.0693, 0.2276, 0.5118], ["O", 0.1243, 0.6367, 0.3925], ["O", 0.0545, 0.3003, 0.7555], ["O", 0.6987, 0.3427, 0.8783], ["Si", 0.0701, 0.1717, 0.5712], ["O", 0.4549, 0.054, 0.5807], ["O", 0.788, 0.1995, 0.5525], ["Si", 0.1475, 0.3873, 0.4868], ["O", 0.443, 0.133, 0.7152], ["O", 0.9949, 0.0118, 0.2612], ["O", 0.198, 0.1487, 0.5764], ["Ca", 0.0907, 0.1283, 0.4116], ["Ca", 0.1816, 0.3198, 0.6828], ["O", 0.4205, 0.0197, 0.4612], ["O", 0.9473, 0.8095, 0.7445], ["Ca", 0.237, 0.7037, 0.6417], ["O", 0.926, 0.04, 0.5815], ["Si", 0.1618, 0.3925, 0.7993], ["Ca", 0.5954, 0.8944, 0.7034], ["Ca", 0.5126, 0.0089, 0.2987], ["Ca", 0.9568, 0.402, 0.5712], ["H", 0.6058, 0.5521, 0.2051], ["H", 0.2989, 0.7525, 0.2193], ["H", 0.755, 0.4095, 0.2014], ["H", 0.3391, 0.0575, 0.2081], ["H", 0.472, 0.8377, 0.91], ["H", 0.3711, 0.4902, 0.8958], ["H", 0.7015, 0.3065, 0.911], ["H", 0.0414, 0.1076, 0.9219]]}, "definitions": "The barrier for holes is the channel's valence edge less the insulator's, and that for electrons is the insulator's conduction edge less the channel's. By our own rule, the glass's valence edge passes over one filled level for every 20 anions, which in oxides usually puts it 0.2 to 0.7 eV under the highest, and with nitrogen can put it further. Its conduction edge passes over up to as many empty levels that are spread over fewer than ten atoms.", "run_times": ["r²SCAN and HSE06 on the channel in our DFT code, 2 runs (3 to 12 atoms): 24 to 45 s each on 16 vCPUs (AMD EPYC, Intel Xeon).", "melt, quench and vibrations of the glass with PET-MAD, 6 runs (110 atoms): 2,308 to 2,383 s each on 4 vCPUs (AMD EPYC).", "r²SCAN relaxation of the glass in our DFT code, 6 runs (110 atoms): 135 to 1,179 s each on 16 vCPUs (AMD EPYC, Intel Xeon).", "levels of the glass in our DFT code, once with HSE06 and twice with dielectric-dependent PBE0, 6 runs (110 atoms): 240 to 661 s each on 16 vCPUs (AMD EPYC).", "melt and quench of the film with PET-MAD, 16 runs (144 atoms): 2,120 to 3,485 s each on 4 vCPUs (AMD EPYC).", "relaxation of the sheet on the film with PET-MAD and D3, 16 runs (180 atoms): 430 to 1,348 s each on 4 vCPUs (AMD EPYC).", "r²SCAN+rVV10 relaxation of the stack in our DFT code, 16 runs (180 atoms): 93 to 253 s each on 16 vCPUs (AMD EPYC, Intel Xeon)."]}